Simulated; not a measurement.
{"formula": "LaY2Pt", "space_group": "Pnma", "property": "plasma frequency and Fermi velocity", "method": {"name": "r²SCAN", "program": "The DFT code and BoltzTraP2 26.3.1", "known_error": "In our tests on 28 metals, its plasma frequencies missed the measured ones by 13% in the median and were mostly too high, most of all in the magnets Fe and FeSn, at 1.7 and 2.6 times the measured."}, "notes": ["BoltzTraP2 interpolated the bands from 1330 irreducible k-points. The sums over the Fermi surface are at 300 K, without spin–orbit coupling. The plasma frequency is Drude's, unscreened. All electrons are taken to have one mean free path λ, which isn't calculated. Correlations that make electrons heavier are left out.", "These are the figures of the magnetic order that is given, and can change much with that order."], "caution": "The crystal's structure or ground state is in some doubt; see the notes after the results.", "values": {"plasma_frequency_eV": 1.56, "rms_fermi_velocity_1e5_m_per_s": 1.95, "resistivity_times_mean_free_path_1e-16_ohm_m2": 42.4, "lowest_plasma_frequency_eV": 1.37, "highest_plasma_frequency_eV": 1.81, "resistivity_times_mean_free_path_along_best_axis_1e-16_ohm_m2": 33.3, "resistivity_times_mean_free_path_along_worst_axis_1e-16_ohm_m2": 52.7, "spin_polarisation_of_current_percent": 3}, "structure": {"cell": {"a": 7.187, "b": 10.037, "c": 6.588}, "sites": [["La", "4c", 0.0325, 0.25, 0.1373], ["Y", "8d", 0.1696, 0.0654, 0.6769], ["Pt", "4c", 0.3815, 0.25, 0.9296]], "relaxed_in": "r²SCAN", "starting_structure": "a calculated one from the Alexandria database"}, "ground_state": {"method": "r²SCAN", "program": "dft", "energy_above_hull_meV_per_atom": 23, "magnetic_order": "ferromagnetic"}, "notes_on_the_results": {"notes": ["The plasma frequency is 1.81 eV along b, 1.48 along c and 1.37 along a, with a root mean square of 1.56.", "The resistivity times λ is 33.3 × 10⁻¹⁶ Ω m² along b, 46.0 along c and 52.7 along a, with a harmonic mean of 42.4.", "The mean plasma frequency is 1.12 eV for the majority spin and 1.09 eV for the minority spin, which add in squares. In these sums the two spins have 0.46 and 0.27 states per eV and atom, with root-mean-square velocities of 1.76 and 2.24 × 10⁵ m/s. With one relaxation time, the current's spin polarisation is 3%, in favour of the majority spin.", "The remaining notes are on the crystal's structure and ground state.", "DFT often gives a metal weak moments that the real one lacks, so this one's may not be real."]}, "run_times": {"this_property": ["r²SCAN single point with band energies, 12 runs (16 atoms, 200 k-points, spin-polarised): from 79 s (bands at 262 k-points) to 4.4 min (bands at 320 k-points) on 16 vCPUs, summing to 35 min.", "BoltzTraP2, band interpolation and Boltzmann transport, 5 runs (16 atoms): from 3 s (22 bands, 42 irreducible k-points) to 12 s (24 bands, 1,330 irreducible k-points) on 4 vCPUs (AMD EPYC), summing to 28 s.", "Together these used 9.3 vCPU-hours."]}}